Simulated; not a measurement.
{"formula": "Na3CePu2Se6", "space_group": "C2/m", "property": "effective masses", "method": {"name": "r²SCAN+rVV10 without spin–orbit coupling or phonons, as the bare bands' conductivity masses, averaged over each edge's carriers at 300 K", "program": "The DFT code and BoltzTraP2 26.3.1"}, "notes": ["A carrier's mass is the harmonic mean over directions.", "The distance to the next band is the least at one k-point, among the states within 0.1 eV of the edge.", "The moments are held in their order, which a real crystal may have lost at 300 K. Another order, even of nearly the same energy, can halve or double a heavy mass.", "Values are capped at 50 mₑ. A heavier mass is only rough, and the interpolation's noise can make it far too light.", "In reality an actinide's 5f bands are much changed by spin–orbit coupling and by correlation, which are left out, so the figures for any edge that is made of them are only a rough guide.", "The remaining notes are on the crystal's structure and ground state.", "r²SCAN leaves the 4f electron of trivalent Ce at the Fermi level, which can make an insulator a metal. A partly filled 4f shell has several states in r²SCAN, and a calculation can end in one that is up to 0.1 eV per atom above the lowest.", "A partly filled 5f shell has several states in r²SCAN, and a calculation can end in one that is up to 0.1 eV per atom above the lowest, with another gap and another ranking of the magnetic orders.", "r²SCAN puts the filled 5f levels of plutonium too high and the empty ones too low, so the real gap may be much wider than r²SCAN's.", "r²SCAN+rVV10 can choose the wrong magnetic order, or give one to a crystal that really has none."], "caution": "Some of these results are doubtful; see the notes after them.", "values": {"electron_mass_mₑ": 24, "electron_masses_by_direction_mₑ": {"at 5° from a": 14, "along b": 30, "at 5° from the normal to the ab plane": "over 50"}, "electron_density_of_states_mass_mₑ": 14, "effective_density_of_conduction_states_at_300_K_per_cm3": 1.3e+21, "distance_to_the_next_conduction_band_of_its_spin_eV": 0.0, "hole_mass_mₑ": "over 50", "hole_masses_by_direction_mₑ": {"at 5° from a": "over 50", "at 5° from the normal to the ab plane": "over 50", "along b": "over 50"}, "hole_density_of_states_mass_mₑ": 19, "effective_density_of_valence_states_at_300_K_per_cm3": 2.1e+21, "distance_to_the_next_valence_band_of_its_spin_eV": 0.52}, "structure": {"cell": {"a": 7.392, "b": 12.725, "c": 7.244, "beta": 109.72}, "sites": [["Na", "2a", 0, 0, 0], ["Na", "4g", 0, 0.3337, 0], ["Ce", "2d", 0, 0.5, 0.5], ["Pu", "4h", 0, 0.1667, 0.5], ["Se", "4i", 0.2419, 0, 0.7378], ["Se", "8j", 0.2474, 0.3313, 0.7378]], "relaxed_in": "r²SCAN+rVV10", "starting_structure": "a calculated one from the Alexandria database"}, "ground_state": {"method": "r²SCAN+rVV10", "program": "dft", "energy_above_hull_meV_per_atom": 0, "magnetic_order": "antiferromagnetic"}, "notes_on_the_results": {"notes": ["Electrons: 13.9 mₑ at 5° from a, 29.5 along b and 55 at 5° from the normal to the ab plane, with a harmonic mean of 24.1. Their density-of-states mass, with all bands and valleys, is 13.8 mₑ. At the edge's own wavevector, the next band of its spin lies 0.14 eV higher. Among the states within 0.1 eV of the edge, that vertical distance falls to zero.", "Holes: 160 mₑ at 5° from a, 860 at 5° from the normal to the ab plane and 5000 along b, with a harmonic mean of 400. Their density-of-states mass, with all bands and valleys, is 18.9 mₑ. At the edge's own wavevector, the next band of its spin lies 0.53 eV lower. Among the states within 0.1 eV of the edge, that vertical distance falls to about 0.52 eV.", "The gap of these bands, 0.37 eV, is well under HSE06's, 2.43, so their edges may be other states than the real ones, or have other shapes.", "The conduction band may be cerium's 4f, which r²SCAN misplaces.", "The magnetic cell is twice as large as the crystal's primitive cell. That folds the bands, so the next band can be the same one, brought from another wavevector.", "The remaining notes are on the crystal's structure and ground state.", "The ground state's moments on plutonium are the spins alone, without the orbital moments that spin–orbit coupling brings. The real moments on plutonium, and their order, may be quite different, or they may vanish.", "The ground state's band edges weren't searched for again with spin–orbit coupling, so its gap with that may be too wide."], "on_the_method": {"known_error": "We have no test on magnets or on bands as narrow as its electrons' and holes', whose masses depend strongly on the functional, and whose real carriers often hop as small polarons."}}, "run_times": {"this_property": ["r²SCAN+rVV10 single point with band energies, 5 runs (24 atoms, 75 k-points, spin-polarised): from 94 s (bands at 36 k-points) to 11 min (bands at 320 k-points) on 16 vCPUs, summing to 25 min.", "BoltzTraP2, band interpolation and Boltzmann transport (24 atoms, 10 bands, 240 irreducible k-points): 4 s on 4 vCPUs (Intel Xeon).", "Together these used 6.6 vCPU-hours."]}}